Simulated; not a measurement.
{"series": "on amorphous InGaZnO₄ with 6.9 OH per nm²: first MCl₄ binds at O–H and loses Cl as HCl; and in this step the grafted group loses Cl as HCl to another O–H", "what_changes": "the central atom M", "about": "These values are gathered from the members' own records, and the series may have further members that aren't given here. A pair of members is compared in the methods that have both. The methods disagree on it if two put it in opposite orders, each by more than any stated margin, and it's otherwise too close to tell if one is within that margin. Signs are counted likewise. A percentage is null where the mean size is within the margin. Agreement between methods doesn't show that they're right.", "quantities": [{"quantity": "the largest rise on the whole way from the reactants to the products, any desorption included, in eV", "methods_and_checks": ["Plane-wave PAW DFT on slabs in the DFT code, with no zero-point terms. A learned potential proposed the structures, r²SCAN+rVV10 converged them, and any other method is a single point on those. This sort of step missed our check against measurements. Against 4 measured apparent activation energies, of silanes with silica's OH and of water with Al–CH₃, with zero-point terms added, r²SCAN+rVV10 was off by 0.27 eV on average (31% of their mean size), and too low in 2. On the same structures the error was 0.26 eV (30%) in HSE06-D3(BJ), 0.28 eV (33%) in rev-vdW-DF2, 0.48 eV (56%) in RPBE. Of 5 differences over 0.3 eV between those cases, r²SCAN+rVV10 had the right sign in 3, and was off by 0.45 eV (55%) on average. One reference was measured in supercritical CO₂, and one is our slope through two measured rates. No barrier of a metal precursor, or on a nitride, was checked. As a rough test of energies, one molecule's ligand exchanges in r²SCAN+rVV10 released this share of a whole cycle's measured heat, which includes the film's condensation: 72% for Al₂O₃. RPBE has no dispersion term, so can put a state that dispersion binds, as it does a large adsorbed molecule, far too high. The methods' agreement is therefore also counted without it."], "members": [{"member": "Hf", "note": "No saddle was found. Its own record lists a doubt. Its path starts with a bond already parted, so its barrier may be only a later part's. It lies at whichever site of one amorphous patch its own search chose, so a difference from another member can be that of their sites.", "r²SCAN+rVV10": 1.57, "HSE06-D3(BJ)": 1.56, "rev-vdW-DF2": 1.39, "RPBE": 1.05, "ωB97M-V": 1.5}, {"member": "Si", "note": "Its own record lists a doubt. Its step draws two distant sites together, and its energies may be far lower at a closer pair. It lies at whichever site of one amorphous patch its own search chose, so a difference from another member can be that of their sites.", "r²SCAN+rVV10": 0.5, "HSE06-D3(BJ)": 0.54, "rev-vdW-DF2": 0.55, "RPBE": 0.91, "ωB97M-V": 0.5}, {"member": "Zr", "note": "No saddle was found. Its own record lists a doubt. On a finer k-mesh, r²SCAN+rVV10 gives 1.55 eV. Its path starts with a bond already parted, so its barrier may be only a later part's. It lies at whichever site of one amorphous patch its own search chose, so a difference from another member can be that of their sites.", "r²SCAN+rVV10": 1.53, "HSE06-D3(BJ)": 1.49, "rev-vdW-DF2": 1.34, "RPBE": 0.98, "ωB97M-V": 1.43}], "agreement": {"margin": 0.03, "all methods but RPBE": {"on_each_member's_sign": {"agree": 3, "disagree": 0}, "on_each_pair's_order": {"agree": 3, "disagree": 0}}, "all methods": {"on_each_member's_sign": {"agree": 3, "disagree": 0}, "on_each_pair's_order": {"agree": 3, "disagree": 0}}, "HSE06-D3(BJ) against r²SCAN+rVV10": {"on_each_member's_sign": {"agree": 3, "disagree": 0}, "on_each_pair's_order": {"agree": 3, "disagree": 0}, "mean_difference": -0.00333, "mean_absolute_difference_as_percent_of_the_mean_size": 2.5, "mean_absolute_difference_in_changes_between_members_as_percent_of_their_mean_size": 7.5}, "rev-vdW-DF2 against r²SCAN+rVV10": {"on_each_member's_sign": {"agree": 3, "disagree": 0}, "on_each_pair's_order": {"agree": 3, "disagree": 0}, "mean_difference": -0.107, "mean_absolute_difference_as_percent_of_the_mean_size": 11.7, "mean_absolute_difference_in_changes_between_members_as_percent_of_their_mean_size": 22.4}, "ωB97M-V against r²SCAN+rVV10": {"on_each_member's_sign": {"agree": 3, "disagree": 0}, "on_each_pair's_order": {"agree": 3, "disagree": 0}, "mean_difference": -0.0567, "mean_absolute_difference_as_percent_of_the_mean_size": 4.7, "mean_absolute_difference_in_changes_between_members_as_percent_of_their_mean_size": 9.3}, "RPBE against r²SCAN+rVV10": {"on_each_member's_sign": {"agree": 3, "disagree": 0}, "on_each_pair's_order": {"agree": 3, "disagree": 0}, "mean_difference": -0.22, "mean_absolute_difference_as_percent_of_the_mean_size": 41.1, "mean_absolute_difference_in_changes_between_members_as_percent_of_their_mean_size": 89.7}}}, {"quantity": "the reaction energy, in eV", "methods_and_checks": ["Plane-wave PAW DFT on slabs in the DFT code, with no zero-point terms. A learned potential proposed the structures, r²SCAN+rVV10 converged them, and any other method is a single point on those. This sort of step missed our check against measurements. Against 4 measured apparent activation energies, of silanes with silica's OH and of water with Al–CH₃, with zero-point terms added, r²SCAN+rVV10 was off by 0.27 eV on average (31% of their mean size), and too low in 2. On the same structures the error was 0.26 eV (30%) in HSE06-D3(BJ), 0.28 eV (33%) in rev-vdW-DF2, 0.48 eV (56%) in RPBE. Of 5 differences over 0.3 eV between those cases, r²SCAN+rVV10 had the right sign in 3, and was off by 0.45 eV (55%) on average. One reference was measured in supercritical CO₂, and one is our slope through two measured rates. No barrier of a metal precursor, or on a nitride, was checked. As a rough test of energies, one molecule's ligand exchanges in r²SCAN+rVV10 released this share of a whole cycle's measured heat, which includes the film's condensation: 72% for Al₂O₃. RPBE has no dispersion term, so can put a state that dispersion binds, as it does a large adsorbed molecule, far too high. The methods' agreement is therefore also counted without it."], "members": [{"member": "Hf", "note": "Its own record lists a doubt. Its path starts with a bond already parted, so its barrier may be only a later part's. It lies at whichever site of one amorphous patch its own search chose, so a difference from another member can be that of their sites.", "r²SCAN+rVV10": 1.52, "HSE06-D3(BJ)": 1.46, "rev-vdW-DF2": 1.25, "RPBE": 0.56, "ωB97M-V": 1.46}, {"member": "Si", "note": "Its own record lists a doubt. Its step draws two distant sites together, and its energies may be far lower at a closer pair. It lies at whichever site of one amorphous patch its own search chose, so a difference from another member can be that of their sites.", "r²SCAN+rVV10": 0.15, "HSE06-D3(BJ)": 0.19, "rev-vdW-DF2": 0.2, "RPBE": 0.08, "ωB97M-V": 0.14}, {"member": "Zr", "note": "Its own record lists a doubt. On a finer k-mesh, r²SCAN+rVV10 gives 1.55 eV. Its path starts with a bond already parted, so its barrier may be only a later part's. It lies at whichever site of one amorphous patch its own search chose, so a difference from another member can be that of their sites.", "r²SCAN+rVV10": 1.53, "HSE06-D3(BJ)": 1.49, "rev-vdW-DF2": 1.34, "RPBE": 0.98, "ωB97M-V": 1.43}], "agreement": {"margin": 0.03, "all methods but RPBE": {"on_each_member's_sign": {"agree": 3, "disagree": 0}, "on_each_pair's_order": {"agree": 2, "disagree": 0, "too_close_to_tell": 1}}, "all methods": {"on_each_member's_sign": {"agree": 3, "disagree": 0}, "on_each_pair's_order": {"agree": 2, "disagree": 0, "too_close_to_tell": 1}}, "HSE06-D3(BJ) against r²SCAN+rVV10": {"on_each_member's_sign": {"agree": 3, "disagree": 0}, "on_each_pair's_order": {"agree": 2, "disagree": 0, "too_close_to_tell": 1}, "mean_difference": -0.02, "mean_absolute_difference_as_percent_of_the_mean_size": 4.4, "mean_absolute_difference_in_changes_between_members_as_percent_of_their_mean_size": 7.2}, "rev-vdW-DF2 against r²SCAN+rVV10": {"on_each_member's_sign": {"agree": 3, "disagree": 0}, "on_each_pair's_order": {"agree": 2, "disagree": 0, "too_close_to_tell": 1}, "mean_difference": -0.137, "mean_absolute_difference_as_percent_of_the_mean_size": 15.9, "mean_absolute_difference_in_changes_between_members_as_percent_of_their_mean_size": 23.2}, "ωB97M-V against r²SCAN+rVV10": {"on_each_member's_sign": {"agree": 3, "disagree": 0}, "on_each_pair's_order": {"agree": 2, "disagree": 0, "too_close_to_tell": 1}, "mean_difference": -0.0567, "mean_absolute_difference_as_percent_of_the_mean_size": 5.3, "mean_absolute_difference_in_changes_between_members_as_percent_of_their_mean_size": 6.5}, "RPBE against r²SCAN+rVV10": {"on_each_member's_sign": {"agree": 3, "disagree": 0}, "on_each_pair's_order": {"agree": 2, "disagree": 0, "too_close_to_tell": 1}, "mean_difference": -0.527, "mean_absolute_difference_as_percent_of_the_mean_size": 49.4, "mean_absolute_difference_in_changes_between_members_as_percent_of_their_mean_size": 64.5}}}]}